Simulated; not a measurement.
{"formula": "NaYbP2S6", "space_group": "P-1", "property": "magnetic ground state among collinear orders", "method": {"name": "r²SCAN+rVV10", "program": "dft", "known_error": "On compounds of Ce, Yb and the actinides in our tests, it told rightly whether a magnet has a net moment or is an antiferromagnet in 29 of 41, and gave moments to 30 of 43 that have no magnetic order."}, "notes": ["The moments are spins alone, and a site's is that within a sphere whose radius is about 0.4 of its atom's shortest bond.", "The values with spin–orbit coupling rest on a further run, with no atom moved and the spins started along c. All the others leave it out.", "r²SCAN binds trivalent Yb too weakly, by about 0.6 eV for each Yb atom beyond its usual error, and divalent YbCl₂ by 0.4, in our tests against measurement. It also puts Yb's filled 4f levels too high, which narrows the gap of a compound of divalent Yb or closes it."], "caution": "Some of these results are doubtful; see the notes after them.", "values": {"magnetic_order": "ferromagnetic", "kind_of_order_is_decided_in_this_method": false, "net_moment_μB_per_formula_unit": 0.25, "magnetisation_T": 0.013, "site_moments_μB": {"Yb": 0.22}, "spin_polarisation_at_fermi_level_percent": -79, "with_spin_orbit": {"sizes_of_spin_moments_μB": {"Yb": 0.15}, "net_spin_moment_μB_per_formula_unit": 0.11}, "without_it_on_the_same_k_points": {"sizes_of_spin_moments_μB": {"Yb": 0.21}, "net_spin_moment_μB_per_formula_unit": 0.2}, "list_of_orders": [{"order": "spins opposed in all of the Yb–Yb pairs at 4.48 Å, none at 6.06 Å and none at 6.77 Å", "energy_meV_per_magnetic_atom": -0.7}, {"order": "spins opposed in all of the Yb–Yb pairs at 4.48 Å, none at 6.06 Å and all at 6.77 Å", "energy_meV_per_magnetic_atom": -0.7}, {"order": "spins opposed in none of the Yb–Yb pairs at 4.48 Å, none at 6.06 Å and all at 6.77 Å", "energy_meV_per_magnetic_atom": -0.6}, {"order": "parallel spins", "energy_meV_per_magnetic_atom": 0}]}, "structure": {"cell": {"a": 6.693, "b": 7.261, "c": 9.741, "alpha": 88.62, "beta": 77.33, "gamma": 88.92}, "sites": [["Na", "2i", 0.0148, 0.3806, 0.2903], ["Yb", "2i", 0.4286, 0.1221, 0.7148], ["P", "2i", 0.2887, 0.0694, 0.0671], ["P", "2i", 0.4394, 0.3945, 0.4386], ["S", "2i", 0.1725, 0.0061, 0.2682], ["S", "2i", 0.1343, 0.2459, 0.9705], ["S", "2i", 0.1737, 0.3054, 0.5632], ["S", "2i", 0.3414, 0.8087, 0.5712], ["S", "2i", 0.3814, 0.8397, 0.9413], ["S", "2i", 0.4175, 0.5163, 0.2545]], "relaxed_in": "r²SCAN+rVV10", "starting_structure": "a calculated one from the Materials Project"}, "ground_state": {"method": "r²SCAN+rVV10", "program": "dft", "energy_above_hull_meV_per_atom": 50}, "notes_on_the_results": {"notes": ["By their coarse meshes of k-points, the list's energies can be several meV off.", "The polarisation is averaged over about 0.1 eV, and is negative since it favours the minority spin.", "The crystal's relaxation moved far from the starting structure.", "The crystal lies 50 meV per atom above another structure of this formula, a measured one (COD 1526108) in space group P-1 too but with its atoms arranged differently.", "The magnetic order is undecided, since the lowest states are too close to rank with confidence. The values are for one of them. DFT often gives a metal weak moments that the real one lacks, so this one's may not be real.", "This is the lowest state found from 22 collinear starts. The list's distances and energies, per Yb, are from rougher runs with fewer k-points, on the structure relaxed from parallel spins. With the full k-points, and relaxed only where that promised a gain, the best other state lies 0.1 meV per Yb higher. The list leaves out further states, from +0.7 up.", "It isn't a half-metal: the minority spin has a gap of 0.09 eV, but the Fermi level lies 0.18 eV above it.", "Spin–orbit coupling takes the ground state's density of states at the Fermi level from 0.52 to 0.89 per eV per atom. So large a change may come from a sharp peak, and is then unreliable."]}}